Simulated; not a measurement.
{"formula": "Zn2Ga2Sn", "space_group": "I4/mmm", "property": "optical response and colour of a metal", "method": {"name": "r²SCAN", "program": "dft", "known_error": "In our tests on 21 metals, its reflectance near 633 nm missed the measured one by 4 percentage points in the median, but by 19 to 28 in copper, TiN and AuAl₂, and in an earlier test by 38 in VN."}, "notes": ["The spectrum is that of independent particles, without local fields or spin–orbit coupling. The free electrons' damping isn't calculated, but taken as 0.1 eV. The transitions between bands are smeared by 0.1 eV, and their lifetimes, which would smooth peaks and dips, are left out.", "A reflectance is a flat surface's at normal incidence, and the colour is that of its mirror reflection in daylight. They and ε are means over polarisations. The film is free-standing and has that mean ε, and the sunlight is AM1.5G. The sphere is far smaller than the wavelength, and a value for a range is a mean over photon energy.", "The lowest plasmon is taken as the first energy at which ε₁ rises through zero with an ε₂ under 2, or under 5 if that zero is sharp. The strongest peak of energy loss can lie far higher. Over 8 eV ε₁ often grazes zero, so the plasmon can be many eV wide, and another zero could have counted. Its energy hasn't been tested against measurement.", "The remaining notes are on the crystal's structure and ground state.", "r²SCAN puts grey tin, the reference for Sn, about 0.1 eV per atom too far below white tin, the metal (against the real difference in Mehl et al., arXiv:2010.07168). So a metal's formation energy can be about 0.1 eV too high for each Sn atom, as our fit to measured intermetallics also finds, with a wide scatter. That changes its energy above the hull only where elemental Sn is a competing phase."], "values": {"unscreened_plasma_energy_of_free_electrons_eV": 8.8, "least_unscreened_plasma_energy_over_polarisations_eV": 6.8, "polarisation_of_plasmon_and_onset": "across c", "lowest_plasmon_eV": 13.27, "interband_onset_eV": null, "reflectance_percent": {"450 nm": 86, "550 nm": 86, "633 nm": 85, "650 nm": 85}, "permittivity_at_633_nm": {"ε1": -44, "ε2": 33}, "interband_ε2": {"0.5 eV": 98, "0.75 eV": 81, "1 eV": 80, "1.25 eV": 67, "1.5 eV": 60, "2 eV": 30, "3 eV": 9.0, "5 eV": 2.0}, "plasmonic_quality_−ε1/ε2_at_633_nm": 1.3, "colour_CIELAB": {"L*": 94, "a*": 0, "b*": 0, "C*": 0}, "sunlight_absorbed_by_an_opaque_piece_percent": 15, "daylight_through_a_10_nm_film_percent": 9, "width_of_hyperbolic_range_eV": 0.0, "absorption_of_a_small_sphere_in_water_um2_per_um3": {"400 to 700 nm": 4.3, "700 to 1350 nm": 1.4}, "mean_interband_ε2_from_800_to_2500_nm": 76}, "structure": {"cell": {"a": 4.008, "c": 11.667}, "sites": [["Zn", "4e", 0, 0, 0.3953], ["Ga", "4d", 0, 0.5, 0.25], ["Sn", "2a", 0, 0, 0]], "relaxed_in": "r²SCAN", "starting_structure": "a calculated one from the Alexandria database"}, "ground_state": {"method": "r²SCAN", "program": "dft", "energy_above_hull_meV_per_atom": 117, "magnetic_order": "none"}, "notes_on_the_results": {"notes": ["The free electrons' plasma energy is 8.80 eV (9.6 across c and 6.8 along c). The plasmon is given for light polarised across c, where the crystal conducts best. With the transitions between bands, the lowest plasmon lies at 13.27 eV, where that polarisation's ε₁ rises through zero and ε₂, with the free electrons' part, is 0.26.", "For light polarised across c, the ε₂ of the transitions between bands is already over 1 at 0.3 eV, the lowest energy that is looked at, so no onset is given. A clear window, in which it stays under 1 just above the plasmon, is looked for only where the plasmon lies under 5 eV.", "At 633 nm, depending on the polarisation, it reflects 87% across c and 81% along c, a contrast of 6 points.", "The absorption of a small sphere of it in water has no strong, clear peak between 0.5 and 5 eV, but rises to 53 μm² per μm³ by 5 eV. The sphere's plasmon needs ε₁ near −3.5 and a small ε₂."]}, "run_times": {"this_property": ["r²SCAN single point with independent-particle optics (5 atoms, 800 k-points, 400-point k-mesh for the optics, 63 bands, k·p interpolation between the k-points): 37 s on 4 vCPUs (AMD EPYC)."]}}